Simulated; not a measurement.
{"formula": "Ba2PdPt3Zn4", "space_group": "P-4m2", "property": "optical response and colour of a metal", "method": {"name": "r²SCAN", "program": "dft", "known_error": "In our tests on 21 metals, its reflectance near 633 nm missed the measured one by 4 percentage points in the median, but by 19 to 28 in copper, TiN and AuAl₂, and in an earlier test by 38 in VN."}, "notes": ["The spectrum is that of independent particles, without local fields or spin–orbit coupling. The free electrons' damping isn't calculated, but taken as 0.1 eV. The transitions between bands are smeared by 0.1 eV, and their lifetimes, which would smooth peaks and dips, are left out.", "A reflectance is a flat surface's at normal incidence, and the colour is that of its mirror reflection in daylight. They and ε are means over polarisations. The film is free-standing and has that mean ε, and the sunlight is AM1.5G. The sphere is far smaller than the wavelength, and a value for a range is a mean over photon energy.", "The lowest plasmon is taken as the first energy at which ε₁ rises through zero with an ε₂ under 2, or under 5 if that zero is sharp. The strongest peak of energy loss can lie far higher. Over 8 eV ε₁ often grazes zero, so the plasmon can be many eV wide, and another zero could have counted. Its energy hasn't been tested against measurement."], "structure": {"cell": {"a": 4.456, "c": 10.412}, "sites": [["Ba", "2g", 0, 0.5, 0.2455], ["Pd", "1a", 0, 0, 0], ["Pt", "1b", 0.5, 0.5, 0], ["Pt", "2g", 0, 0.5, 0.6271], ["Zn", "1c", 0.5, 0.5, 0.5], ["Zn", "1d", 0, 0, 0.5], ["Zn", "2g", 0, 0.5, 0.8766]], "relaxed_in": "r²SCAN", "starting_structure": "a calculated one from the Alexandria database"}, "values": {"unscreened_plasma_energy_of_free_electrons_eV": 3.38, "least_unscreened_plasma_energy_over_polarisations_eV": 2.32, "polarisation_of_plasmon_and_onset": "across c", "lowest_plasmon_eV": 20.14, "interband_onset_eV": null, "reflectance_percent": {"450 nm": 49, "550 nm": 50, "633 nm": 60, "650 nm": 61}, "permittivity_at_633_nm": {"ε1": -6.7, "ε2": 15}, "interband_ε2": {"0.5 eV": 52, "0.75 eV": 40, "1 eV": 27, "1.25 eV": 31, "1.5 eV": 29, "2 eV": 14, "3 eV": 11, "5 eV": 4.3}, "plasmonic_quality_−ε1/ε2_at_633_nm": 0.45, "colour_CIELAB": {"L*": 77, "a*": 7, "b*": 3, "C*": 8}, "sunlight_absorbed_by_an_opaque_piece_percent": 41, "daylight_through_a_10_nm_film_percent": 34, "width_of_hyperbolic_range_eV": 0.0, "absorption_of_a_small_sphere_in_water_um2_per_um3": {"400 to 700 nm": 21, "700 to 1350 nm": 5.4}, "mean_interband_ε2_from_800_to_2500_nm": 35}, "ground_state": {"method": "r²SCAN", "program": "dft", "energy_above_hull_meV_per_atom": 19, "magnetic_order": "none"}, "notes_on_the_results": {"notes": ["The free electrons' plasma energy is 3.38 eV (3.8 across c and 2.3 along c). The plasmon is given for light polarised across c, where the crystal conducts best. That polarisation's ε₁ first rises through zero at 2.31 eV, but with an ε₂ of 12 that is too damped to count as a plasmon. The lowest zero that is sharp, or has little loss, is the plasmon at 20.14 eV.", "For light polarised across c, the ε₂ of the transitions between bands is already over 1 at 0.3 eV, the lowest energy that is looked at, so no onset is given. A clear window, in which it stays under 1 just above the plasmon, is looked for only where the plasmon lies under 5 eV.", "At 633 nm, by axis, ε is −4.4 + 15i across c and −11 + 14i along c. Depending on the polarisation, it reflects 56% across c and 67% along c, a contrast of 12 points by the unrounded values.", "The absorption of a small sphere of it in water has no strong, clear peak between 0.5 and 5 eV, but rises to 118 μm² per μm³ by 5 eV. The sphere's plasmon needs ε₁ near −3.5 and a small ε₂.", "From 0.39 eV to 1.37 eV, ε₁ is negative for one polarisation and positive for another, and that is the widest of several such stretches. But to count as hyperbolic it has to be larger in size than ε₂ in both, and no such range is 0.05 eV wide. Within that stretch it comes nearest at 0.51 eV, where ε is −48 + 73i across c and 21 + 33i along c."]}, "run_times": {"this_property": ["r²SCAN single point with independent-particle optics (10 atoms, 294 k-points, 147-point k-mesh for the optics, 161 bands, k·p interpolation between the k-points): 1.9 min on 4 vCPUs (AMD EPYC)."]}}